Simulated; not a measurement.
{"stack_from_the_bottom_up": "CoSi(001) | 7 atomic planes of Ta-terminated rock-salt TaN(111) | CoSi(001)", "subject": "The electrical resistance and the adhesion of a thin crystalline layer between two conductors, as at the floor of a via in a chip's wiring.", "series": ["Conductors on both sides of 7 atomic planes of Ta-terminated rock-salt TaN(111) (what changes is the conductor, and with it the match of the lattices)", "Liners between two crystals of CoSi(001) (what changes is the liner, which is one sheet, a film of about 1 nm, or a few such films)"], "method": {"structure": "Plane-wave PAW r²SCAN in our DFT code, at 0 K, with a smooth cutoff centred on 510 eV and no spin–orbit coupling. The slab has 284 atoms and 97 Å², with vacuum beyond it and a dipole correction. Its crystals share one plane lattice, at which each bulk was relaxed along the normal. Each lead's outer planes keep that bulk's spacing, and the upper ones move as one block. The rest was relaxed with 10 k-points in the plane and 0.2 eV of Gaussian smearing, with spin. The candidate forms were ranked without spin, and only the lowest few were tried with it.", "search": "The learned potentials PET-MAD-XS and PET-MAD proposed forms, in 495 relaxations and short anneals. Those varied each crystal's translation and twin, and the number of each lead's atoms at its face (by whole formula units), which come from or go to its bulk. 2 of 2 independent searches ended within 0.01 J/m² of PET-MAD's lowest. r²SCAN relaxed 4 forms, and the lowest that kept both leads' crystals whole is given, whose start PET-MAD had put 0.03 J/m² over its own. The faces, their terminations and orientation, and the repeat were chosen, and not searched. The interfaces were kept sharp, so mixing and reaction weren't tried. A separate search, which let N move, follows the structure.", "resistance": "Landauer transmission at zero bias between two semi-infinite perfect crystals, from plane-wave PAW DFT in our DFT code, in r²SCAN, PBEsol and LDA, all on one structure. The junction's potential comes from a slab of 504 atoms, with about 15 Å or more of each crystal, k-points that span 38 Å or more, Fermi–Dirac occupations at 300 K and no search for lower electronic states. Each crystal's potential comes from a bulk run of its own. The plane waves fade out smoothly around 510 eV in r²SCAN, 480 eV in PBEsol and 510 eV in LDA. The conductance per area, G, is averaged over the electrons' energies at 300 K, with the atoms at rest, and is summed over 50 inequivalent k-points in r²SCAN, on a fixed mesh of 16×6. With G₁ and G₂ the perfect crystals' ballistic conductances, the specific resistance is 1/G − (1/G₁ + 1/G₂)/2, a formula that takes the arriving electrons' directions to be randomised. G is both spins' sum, as if they mixed freely in the crystals. 1 fΩ m² is 10⁻¹⁵ Ω m².", "adhesion": "The work of adhesion parts two materials. A bare lead is left with a perfect, pure face, for which any atoms come from or go to its bulk, and a film stays on its other side. Each half keeps the stack's plane lattice, and was shaken and relaxed by r²SCAN, with no search for reconstructions. The energies are single points with 18 k-points and 0.15 eV of smearing, extrapolated to none, each with a search for lower electronic states, which tries other magnetic orders in r²SCAN only. PBEsol and RPBE use r²SCAN's structures, scaled evenly to their own mean volume of the two leads."}, "checks_and_errors": {"resistance": "This method missed its lab check. On sharp joins of 27 pairs of elemental metals, the main method differed from the resistances measured in cold, mostly sputtered multilayers by a factor of 1.8 on average, with 16 too high, and several off by over threefold. A magnet counted by a quarter of the sum of its two spins' resistances. Without the 4 pairs that mix most in those samples the mean factor was 1.6. Where two pairs' measurements differ by over 75%, it ordered them rightly 83% of the time. Through a layer of h-BN it was many orders of magnitude under the one measurement, whose transferred sheet may not have been in clean contact. We found no usable measurement for a conducting liner, a residue or a compound's join. As a second code, SIESTA with TBtrans repeated 88 of our smaller junctions in PBEsol, on the same structures and by the same formula. Of those, 53 had a liner or residue, and 81 were drawn at random. It gave no result on 2 more. It hadn't finished 2 more. Our DFT code's whole resistance differed from SIESTA's by a median 1.9%, and by at most 17%.", "adhesion": "Works of adhesion missed our lab check, on 12 similar pairs, nearly all with Cu. Clean cells at 0 K differed from the measurements, most of which were made hot, by 99% of their size on average (10 too high).", "our_tests_of_these_stacks": "In 12 stacks, longer leads with refined k-points moved the resistance by under 4%, but by 9% through graphene. In eight, denser k-points moved the work by under 1%. Relaxing 4 Å more of each lead moved the work by up to 3%, and the resistance by up to 4% in six joins and by 5, 9 and 21% through three crystalline films. In 11 such stacks drawn at random, a search of twice the effort from another seed found a form over 0.01 J/m² lower once, by 0.08 J/m². The match matters more: Mo(001) | TiN(001) | Mo(001) had about three times the resistance and twice the adhesion with Mo[100] along TiN[110], atom for atom, as with their cube axes aligned, at 8:9 cells. ", "limits": "The film has no vacancies or grain boundaries, and its atoms are at rest, so it lacks a real film's own resistivity, and its resistance needn't rise with its thickness. A real liner is often amorphous, off its formula or oxidised. A small repeat has no widely spaced misfit dislocations, and fixes the crystals' orientation and strain. The given work keeps TaN's Ta face ideal, both in the stack and bare, though the bare face is only a local minimum. "}, "layers_in_r²SCAN": {"lower CoSi": {"crystal": "B20", "surface_cells": 5, "principal_strains_in_the_plane_percent": [1.4, 0.1], "strain_along_the_normal_percent": -0.6}, "TaN": {"crystal": "rock salt", "surface_cells": 12, "principal_strains_in_the_plane_percent": [-0.2, -2.7], "height_from_its_lowest_atom_to_its_highest_A": 8.35, "mean_and_largest_distance_of_an_atom_from_its_crystal's_site_A": [0.21, 0.39], "least_angle_between_its_closest_rows_of_metal_or_Si_atoms_and_those_of_the_crystal_below_deg": 7}, "upper CoSi": {"crystal": "B20", "surface_cells": 5, "principal_strains_in_the_plane_percent": [1.4, 0.1], "strain_along_the_normal_percent": -0.6, "least_angle_between_its_closest_rows_of_metal_or_Si_atoms_and_those_of_the_crystal_below_deg": 7}, "atoms_added_to_the_lower_and_the_upper_lead's_perfect_face": [0, 0]}, "resistance": {"by_method": {"r²SCAN": {"specific_resistance_fOhm_m2": 53.0, "conductance_per_fOhm_m2": 0.01482, "perfect_crystal's_ballistic_conductance_per_fOhm_m2": 0.0693, "percent_of_channels_reflected": 78.6, "change_in_the_resistance_on_every_other_k_point_percent": 0.6}, "PBEsol": {"specific_resistance_fOhm_m2": 31.3, "conductance_per_fOhm_m2": 0.02272, "perfect_crystal's_ballistic_conductance_per_fOhm_m2": 0.0789, "percent_of_channels_reflected": 71.2, "specific_resistance_by_spin_fOhm_m2": {"up": 61.2, "down": 61.1}, "program's_estimate_of_the_k_sum's_error_in_the_conductance_percent": 0.9}, "LDA": {"specific_resistance_fOhm_m2": 30.9, "conductance_per_fOhm_m2": 0.02323, "perfect_crystal's_ballistic_conductance_per_fOhm_m2": 0.0821, "percent_of_channels_reflected": 71.7, "specific_resistance_by_spin_fOhm_m2": {"up": 62.1, "down": 62.1}, "change_in_the_resistance_on_every_other_k_point_percent": -6.9}}, "range_across_methods_as_percent_of_their_mean": 57.7, "what_it_adds_to_a_via_of_10_by_10_nm_in_r²SCAN_ohm": 530, "spin": "r²SCAN's resistance is with spin, and with moments of up to 1.1 μB at or near the film. Without spin the same structure has 39.8 fΩ m² (25% less), though that slab has about 15 Å of each crystal, k-points that span 57 Å and Fermi–Dirac occupations at 300 K. PBEsol and LDA lost those moments, which may be an artefact of r²SCAN, so the value without spin is the one to compare across methods.", "r²SCAN_without_spin": {"specific_resistance_fOhm_m2": 39.8, "conductance_per_fOhm_m2": 0.01844, "perfect_crystal's_ballistic_conductance_per_fOhm_m2": 0.0693, "percent_of_channels_reflected": 73.4, "change_in_the_resistance_on_every_other_k_point_percent": 2.0, "doubts": ["In r²SCAN: the program recommends a higher cutoff, though in four stacks with CoSi one that was 1.6 times as high changed PBEsol's resistance by under 0.3%.", "Some of these results are doubtful; see the notes after them."], "notes_on_the_results": {"doubts": ["In r²SCAN: a crystal's potential in the slab strays from its bulk's by over 0.15 eV somewhere, so the slab may be too short.", "In r²SCAN: a crystal has few channels. "]}}}, "adhesion": {"lower CoSi | TaN": {"work_of_adhesion_J_m2": {"r²SCAN": 4.28, "PBEsol": 4.61, "RPBE": 3.73}, "work_functions_of_the_parted_faces_in_r²SCAN_eV": {"lower half": 4.64, "upper half": 4.99}}, "TaN | upper CoSi": {"work_of_adhesion_J_m2": {"r²SCAN": 4.28, "PBEsol": 4.6, "RPBE": 3.73}, "work_functions_of_the_parted_faces_in_r²SCAN_eV": {"lower half": 4.99, "upper half": 4.62}}}, "other_low_forms": [{"r²SCAN_energy_over_the_given_form_J_m2": 0.002, "doubts": ["In r²SCAN: the program recommends a higher cutoff, though in four stacks with CoSi one that was 1.6 times as high changed PBEsol's resistance by under 0.3%.", "Some of these results are doubtful; see the notes after them."], "notes_on_the_results": {"doubts": ["In r²SCAN: a crystal's potential in the slab strays from its bulk's by over 0.15 eV somewhere, so the slab may be too short.", "In r²SCAN: a crystal has few channels. "]}}], "with_copper_for_comparison": {"Cu(111) | 7 atomic planes of Ta-terminated rock-salt TaN(111) | Cu(111)": {"specific_resistance_fOhm_m2": {"r²SCAN": 2.15, "PBEsol": 2.08, "LAK": 2.22}, "least_work_of_adhesion_J_m2": {"r²SCAN": 4.02, "PBEsol": 4.27, "RPBE": 3.26}, "notes": ["These values are for the TaN's ideal Ta face. The lowest form that we found with N moved out from beneath such a face (2 N at the lower face and 2 N at the upper face, where each plane has 9 sites) is 0.63 J/m² lower in r²SCAN (8% of the two interfaces' summed works). Its resistance in fΩ m² is 3.26 in r²SCAN, 3.02 in PBEsol and 3.39 in LAK. Parting that form where it has such N takes 3.08 and 3.06 J/m² in r²SCAN, counted to bare TaN that keeps the moved N, and not to the ideal bare face, which mostly lies higher. That form also has the other twin and another number of atoms at a conductor's face."]}}, "bonds_and_charges_in_r²SCAN": {"lower CoSi | TaN": {"spacing_of_the_two_first_layers_A": 2.03, "their_ranges_of_heights_A": [0.25, 0.41], "pairs_of_the_two_materials": {"Si-N": {"shortest_A": 3.38}, "Si-Ta": {"shortest_A": 2.42, "within_3.07_A": {"per_nm2": 21.5, "mean_A": 2.76}}, "Co-N": {"shortest_A": 3.31}, "Co-Ta": {"shortest_A": 2.37, "within_3.3_A": {"per_nm2": 25.6, "mean_A": 2.89}}}, "atoms_at_the_interface": {"lower CoSi": {"Co": {"atoms": 5, "mean_bader_charge_e": -0.82, "mean_hirshfeld_moment_muB": -0.18}, "Si": {"atoms": 5, "mean_bader_charge_e": 0.03, "mean_hirshfeld_moment_muB": 0.0}}, "TaN": {"Ta": {"atoms": 12, "mean_bader_charge_e": 1.29, "mean_hirshfeld_moment_muB": 0.0}}}}, "TaN | upper CoSi": {"spacing_of_the_two_first_layers_A": 2.04, "their_ranges_of_heights_A": [0.5, 0.23], "pairs_of_the_two_materials": {"N-Si": {"shortest_A": 3.35}, "N-Co": {"shortest_A": 3.33}, "Ta-Si": {"shortest_A": 2.41, "within_3.07_A": {"per_nm2": 19.5, "mean_A": 2.74}}, "Ta-Co": {"shortest_A": 2.37, "within_3.3_A": {"per_nm2": 24.6, "mean_A": 2.88}}}, "atoms_at_the_interface": {"TaN": {"Ta": {"atoms": 12, "mean_bader_charge_e": 1.29, "mean_hirshfeld_moment_muB": 0.02}}, "upper CoSi": {"Co": {"atoms": 5, "mean_bader_charge_e": -0.83, "mean_hirshfeld_moment_muB": 0.1}, "Si": {"atoms": 5, "mean_bader_charge_e": 0.03, "mean_hirshfeld_moment_muB": -0.01}}}}, "the leads' deeper relaxed planes": {"lower CoSi": {"Co": {"atoms": 20, "mean_bader_charge_e": -0.49, "mean_hirshfeld_moment_muB": -0.09}, "Si": {"atoms": 20, "mean_bader_charge_e": 0.49, "mean_hirshfeld_moment_muB": 0.01}}, "upper CoSi": {"Co": {"atoms": 20, "mean_bader_charge_e": -0.49, "mean_hirshfeld_moment_muB": 0.06}, "Si": {"atoms": 20, "mean_bader_charge_e": 0.49, "mean_hirshfeld_moment_muB": -0.01}}}, "net_bader_charge_e_per_nm2": {"lower CoSi": -5.0, "TaN": 9.9, "upper CoSi": -4.9}}, "notes": ["These values are for the TaN's ideal Ta face. The lowest form that we found with N moved out from beneath such a face (1 N at the lower face and 1 N at the upper face, where each plane has 12 sites) is 0.09 J/m² higher in r²SCAN (1.1% of the two interfaces' summed works).", "In r²SCAN, PBEsol and LDA: a crystal's potential in the slab strays from its bulk's by over 0.15 eV somewhere, so the slab may be too short.", "In r²SCAN, PBEsol and LDA: a crystal has few channels. ", "In r²SCAN: the program recommends a higher cutoff, though in four stacks with CoSi one that was 1.6 times as high changed PBEsol's resistance by under 0.3%.", "In PBEsol and LDA: some or all of the moments that the run started with faded.", "The largest moment between the leads is 1.1 μB in r²SCAN, 0.0 μB in PBEsol and 0.0 μB in LDA.", "r²SCAN found moments of up to 1.2 μB in the stack, 1.1 μB in the lower half of cut 1, 1.1 μB in the upper half of cut 1, 1.1 μB in the lower half of cut 2 and 1.1 μB in the upper half of cut 2, counting the slab's far faces.", "RPBE found moments of up to 0.7 μB in the stack, 0.6 μB in the lower half of cut 1, 0.6 μB in the upper half of cut 1, 0.6 μB in the lower half of cut 2 and 0.7 μB in the upper half of cut 2, counting the slab's far faces."], "structure": {"about": "The relaxed slab. Its first 40 atoms and its next 40 are perfect crystal, which the lower and the upper lead continue.", "cell_A": [[6.2043, 0.0, 0.0], [-3.1022, 15.7141, 0.0], [0.0, 0.0, 45.0]], "atoms_A": [["Co", 2.452, 11.918, 9.59], ["Co", -0.65, 8.775, 9.59], ["Co", 2.452, 5.632, 9.59], ["Co", 5.554, 2.489, 9.59], ["Co", -0.65, 15.061, 9.59], ["Si", 1.552, 14.074, 9.546], ["Si", -1.55, 10.931, 9.546], ["Si", 1.552, 7.788, 9.546], ["Si", 4.654, 4.645, 9.546], ["Si", 1.552, 1.503, 9.546], ["Si", -2.129, 13.489, 8.728], ["Si", 0.973, 10.347, 8.728], ["Si", 4.075, 7.204, 8.728], ["Si", 0.973, 4.061, 8.728], ["Si", 4.075, 0.918, 8.728], ["Co", 0.003, 0.002, 8.679], ["Co", 0.003, 12.573, 8.679], ["Co", 3.105, 9.431, 8.679], ["Co", 0.003, 6.288, 8.679], ["Co", 3.105, 3.145, 8.679], ["Co", 2.201, 13.484, 7.411], ["Co", -0.901, 10.341, 7.411], ["Co", 2.201, 7.199, 7.411], ["Co", 5.304, 4.056, 7.411], ["Co", 2.201, 0.913, 7.411], ["Si", 3.102, 11.328, 7.367], ["Si", -0.001, 8.185, 7.367], ["Si", 3.102, 5.043, 7.367], ["Si", -0.001, 1.9, 7.367], ["Si", -0.001, 14.471, 7.367], ["Si", -2.524, 15.055, 6.549], ["Si", 0.578, 11.913, 6.549], ["Si", 3.68, 8.77, 6.549], ["Si", 0.578, 5.627, 6.549], ["Si", 3.68, 2.484, 6.549], ["Co", -1.554, 12.829, 6.5], ["Co", 1.548, 9.686, 6.5], ["Co", 4.65, 6.543, 6.5], ["Co", 1.548, 3.4, 6.5], ["Co", 4.65, 0.257, 6.5], ["Co", 2.739, 9.356, 34.443], ["Co", -0.363, 12.499, 34.443], ["Co", 2.739, 15.642, 34.443], ["Co", 2.739, 3.07, 34.443], ["Co", -0.363, 6.213, 34.443], ["Si", 3.709, 7.129, 34.492], ["Si", 0.607, 10.272, 34.492], ["Si", -2.496, 13.415, 34.492], ["Si", 3.709, 0.843, 34.492], ["Si", 0.607, 3.986, 34.492], ["Si", -1.917, 10.856, 35.31], ["Si", 1.185, 13.999, 35.31], ["Si", 1.185, 1.428, 35.31], ["Si", 4.287, 4.571, 35.31], ["Si", 1.185, 7.713, 35.31], ["Co", -1.017, 8.7, 35.354], ["Co", 2.085, 11.843, 35.354], ["Co", -1.017, 14.986, 35.354], ["Co", 5.187, 2.415, 35.354], ["Co", 2.085, 5.557, 35.354], ["Co", 4.284, 6.468, 36.622], ["Co", 1.181, 9.611, 36.622], ["Co", -1.921, 12.754, 36.622], ["Co", 4.284, 0.183, 36.622], ["Co", 1.181, 3.325, 36.622], ["Si", 3.314, 8.695, 36.671], ["Si", 0.211, 11.838, 36.671], ["Si", -2.891, 14.981, 36.671], ["Si", 3.314, 2.409, 36.671], ["Si", 0.211, 5.552, 36.671], ["Si", -0.367, 8.111, 37.489], ["Si", 2.735, 11.253, 37.489], ["Si", -0.367, 14.396, 37.489], ["Si", 5.837, 1.825, 37.489], ["Si", 2.735, 4.968, 37.489], ["Co", -1.267, 10.267, 37.533], ["Co", 1.835, 13.41, 37.533], ["Co", 1.835, 0.838, 37.533], ["Co", 4.937, 3.981, 37.533], ["Co", 1.835, 7.124, 37.533], ["Co", 2.079, 13.508, 16.174], ["Co", -0.862, 10.085, 16.113], ["Co", 2.175, 7.144, 16.081], ["Co", 5.269, 4.008, 15.994], ["Co", 2.341, 1.112, 16.069], ["Si", 3.271, 11.241, 16.133], ["Si", -0.09, 7.898, 15.922], ["Si", 3.144, 4.99, 16.072], ["Si", -0.009, 1.811, 15.962], ["Si", 0.039, 14.707, 16.105], ["Si", -2.453, 15.079, 15.822], ["Si", 0.608, 11.839, 15.688], ["Si", 3.7, 8.693, 15.273], ["Si", 0.619, 5.541, 15.532], ["Si", 3.736, 2.56, 15.203], ["Co", -1.469, 12.836, 15.464], ["Co", 1.595, 9.665, 15.476], ["Co", 4.637, 6.421, 15.166], ["Co", 1.562, 3.41, 15.268], ["Co", 4.756, 0.242, 15.126], ["Co", 2.448, 11.909, 14.067], ["Co", -0.631, 8.745, 13.91], ["Co", 2.412, 5.639, 13.96], ["Co", 5.578, 2.468, 13.871], ["Co", -0.714, 15.095, 14.014], ["Si", 1.545, 14.045, 13.936], ["Si", -1.519, 10.942, 13.987], ["Si", 1.553, 7.808, 13.912], ["Si", 4.655, 4.639, 13.829], ["Si", 1.562, 1.533, 13.884], ["Si", -2.131, 13.47, 13.223], ["Si", 0.969, 10.35, 13.2], ["Si", 4.062, 7.191, 13.077], ["Si", 0.968, 4.078, 13.103], ["Si", 4.065, 0.908, 13.064], ["Co", 0.017, 0.022, 12.996], ["Co", -0.002, 12.561, 13.113], ["Co", 3.094, 9.449, 13.099], ["Co", 0.016, 6.304, 13.006], ["Co", 3.093, 3.157, 13.003], ["Co", 2.213, 13.472, 11.812], ["Co", -0.895, 10.349, 11.805], ["Co", 2.201, 7.205, 11.771], ["Co", 5.313, 4.051, 11.743], ["Co", 2.202, 0.875, 11.766], ["Si", 3.107, 11.33, 11.779], ["Si", 0.007, 8.194, 11.719], ["Si", 3.095, 5.05, 11.72], ["Si", 0.011, 1.893, 11.69], ["Si", -0.02, 14.434, 11.767], ["Si", -2.524, 15.014, 10.91], ["Si", 0.58, 11.906, 10.953], ["Si", 3.682, 8.79, 10.937], ["Si", 0.577, 5.63, 10.908], ["Si", 3.678, 2.476, 10.903], ["Co", -1.557, 12.814, 10.892], ["Co", 1.556, 9.698, 10.881], ["Co", 4.643, 6.548, 10.859], ["Co", 1.552, 3.401, 10.853], ["Co", 4.628, 0.221, 10.873], ["Ta", 0.41, 8.454, 18.226], ["Ta", 3.416, 8.522, 17.934], ["Ta", -1.118, 5.774, 17.915], ["Ta", 1.886, 5.737, 18.253], ["Ta", 3.474, 3.02, 17.866], ["Ta", 0.297, 3.081, 18.082], ["Ta", 1.844, 0.314, 18.244], ["Ta", 4.893, 0.356, 17.848], ["Ta", 3.466, 13.506, 18.168], ["Ta", 0.3, 13.455, 18.241], ["Ta", 1.814, 11.004, 18.145], ["Ta", -1.281, 11.051, 18.231], ["N", 0.221, 6.673, 19.47], ["N", 3.588, 6.707, 19.186], ["N", 4.91, 3.954, 19.348], ["N", 2.031, 3.853, 19.202], ["N", 3.419, 1.299, 19.395], ["N", 0.257, 1.253, 19.285], ["N", -1.296, 14.39, 19.622], ["N", 1.931, 14.446, 19.343], ["N", 3.325, 11.854, 19.63], ["N", 0.363, 11.761, 19.537], ["N", 1.92, 9.279, 19.546], ["N", -1.214, 9.234, 19.4], ["Ta", -1.386, 7.543, 20.749], ["Ta", 1.968, 7.384, 20.61], ["Ta", 3.313, 4.92, 20.628], ["Ta", 0.39, 4.753, 20.522], ["Ta", 1.735, 2.32, 20.658], ["Ta", 5.027, 2.053, 20.666], ["Ta", -2.951, 15.371, 20.817], ["Ta", 0.406, 15.202, 20.735], ["Ta", 1.726, 12.823, 20.88], ["Ta", -1.179, 12.62, 20.84], ["Ta", 0.138, 10.17, 20.9], ["Ta", 3.507, 10.001, 20.788], ["N", 5.005, 5.643, 21.761], ["N", 1.651, 5.735, 22.024], ["N", 3.417, 3.064, 21.78], ["N", 0.106, 3.157, 22.006], ["N", 1.887, 0.477, 21.843], ["N", 4.73, 0.484, 22.2], ["N", 3.406, 13.544, 22.014], ["N", 0.096, 13.616, 22.276], ["N", 1.863, 10.948, 21.994], ["N", -1.494, 11.04, 22.285], ["N", 0.375, 8.286, 21.857], ["N", 3.137, 8.401, 22.175], ["Ta", 3.375, 6.516, 23.132], ["Ta", 0.019, 6.685, 23.242], ["Ta", 1.78, 3.866, 23.171], ["Ta", 4.703, 4.067, 23.216], ["Ta", 0.261, 1.332, 23.203], ["Ta", 3.109, 1.47, 23.315], ["Ta", 1.776, 14.353, 23.393], ["Ta", -1.521, 14.62, 23.366], ["Ta", 0.201, 11.754, 23.423], ["Ta", 3.103, 11.94, 23.49], ["Ta", -1.304, 9.143, 23.295], ["Ta", 1.538, 9.317, 23.413], ["N", 3.104, 4.955, 24.496], ["N", 0.204, 4.833, 24.414], ["N", 1.548, 2.21, 24.699], ["N", 4.815, 2.275, 24.413], ["N", -2.958, 15.443, 24.728], ["N", 0.104, 15.387, 24.63], ["N", 1.49, 12.805, 24.843], ["N", -1.4, 12.72, 24.681], ["N", -0.065, 10.001, 24.85], ["N", 3.267, 10.022, 24.59], ["N", -1.475, 7.467, 24.623], ["N", 1.587, 7.411, 24.502], ["Ta", 1.7, 5.684, 25.971], ["Ta", 4.791, 5.636, 25.722], ["Ta", 0.045, 3.195, 25.885], ["Ta", 3.199, 3.204, 25.691], ["Ta", 4.781, 0.638, 25.833], ["Ta", 1.711, 0.601, 26.195], ["Ta", 0.032, 13.689, 26.134], ["Ta", 3.222, 13.593, 25.926], ["Ta", -1.594, 10.88, 26.142], ["Ta", 1.594, 10.945, 25.858], ["Ta", 3.109, 8.214, 25.812], ["Ta", 0.093, 8.166, 26.072], ["Co", 4.252, 6.678, 27.864], ["Co", 1.229, 9.59, 27.955], ["Co", -1.844, 12.734, 28.039], ["Co", 1.08, 15.677, 28.03], ["Co", 1.382, 3.21, 27.87], ["Si", 3.521, 8.877, 28.095], ["Si", 0.271, 11.791, 28.001], ["Si", -2.822, 14.94, 28.038], ["Si", 3.424, 2.098, 27.948], ["Si", 0.088, 5.537, 27.884], ["Si", -0.358, 8.132, 28.752], ["Si", 2.755, 11.235, 28.586], ["Si", -0.425, 14.294, 28.783], ["Si", -0.296, 1.656, 28.231], ["Si", 2.825, 4.915, 28.41], ["Co", -1.214, 10.327, 28.892], ["Co", 1.851, 13.335, 28.771], ["Co", 1.803, 0.752, 28.889], ["Co", 4.984, 3.8, 28.628], ["Co", 1.808, 7.092, 28.588], ["Co", 2.729, 9.376, 30.117], ["Co", -0.34, 12.469, 30.157], ["Co", 2.714, 15.667, 30.095], ["Co", 2.808, 3.076, 29.997], ["Co", -0.366, 6.191, 30.018], ["Si", 3.664, 7.133, 30.092], ["Si", 0.636, 10.262, 30.165], ["Si", -2.511, 13.388, 30.169], ["Si", 3.697, 0.83, 30.166], ["Si", 0.641, 3.96, 30.016], ["Si", -1.925, 10.866, 30.984], ["Si", 1.192, 13.999, 30.925], ["Si", 1.156, 1.443, 30.941], ["Si", 4.309, 4.565, 30.843], ["Si", 1.195, 7.704, 30.885], ["Co", -1.018, 8.691, 30.989], ["Co", 2.088, 11.843, 31.009], ["Co", -1.045, 14.975, 31.023], ["Co", 5.168, 2.417, 30.982], ["Co", 2.069, 5.562, 30.911], ["Co", 4.284, 6.442, 32.214], ["Co", 1.187, 9.589, 32.281], ["Co", -1.921, 12.757, 32.293], ["Co", 4.298, 0.184, 32.261], ["Co", 1.184, 3.335, 32.217], ["Si", 3.319, 8.674, 32.307], ["Si", 0.223, 11.821, 32.334], ["Si", -2.891, 14.983, 32.32], ["Si", 3.311, 2.43, 32.291], ["Si", 0.218, 5.542, 32.27], ["Si", -0.364, 8.094, 33.113], ["Si", 2.736, 11.25, 33.127], ["Si", -0.36, 14.401, 33.129], ["Si", -0.36, 1.839, 33.118], ["Si", 2.736, 4.965, 33.08], ["Co", -1.27, 10.253, 33.178], ["Co", 1.832, 13.412, 33.173], ["Co", 1.839, 0.852, 33.163], ["Co", 4.941, 3.987, 33.151], ["Co", 1.837, 7.11, 33.154]]}, "forms_with_N_moved_into_an_interface": {"method": "A separate search moved N from the plane just beneath either Ta face into the interface, and left vacancies. An N counts as moved if it ends beyond the outer Ta plane's mean height. In 315 relaxations, the learned potentials PET-MAD-XS and PET-MAD varied how many moved, their places and the crystals' translation. r²SCAN relaxed their lowest form for 3 counts of moved N. The share between the two faces is the potentials' choice, and an energy covers both. N wasn't taken from deeper planes or dissolved in a neighbour, so a lower form may well exist, and no barrier was calculated. The single points, transmissions and partings are made as for the given form, and the last two only where this one is lower.", "r²SCAN_energy_over_the_lowest_ideal_form_on_the_relaxations'_k_points_J_m2": {"1 N at the lower face and 0 at the upper": 0.12, "1 N at the lower face and 1 at the upper": 0.1, "2 N at the lower face and 1 at the upper": 0.21}, "the_lowest": {"form": "At lower CoSi | TaN, 1 N, for a plane's 12, lies 1.0 Å beyond the mean height of the TaN's outer Ta plane, and 1.8 Å from the nearest atom (Si) of the other material. At TaN | upper CoSi, 1 N, for a plane's 12, lies 0.9 Å beyond the mean height of the TaN's outer Ta plane, and 1.9 Å from the nearest atom (Si) of the other material.", "single_point_energy_over_the_given_form_J_m2": {"r²SCAN": 0.09, "PBEsol": 0.11, "RPBE": 0.07}, "notes": ["r²SCAN gives this form or the given one moments, in separate searches, so part of their difference may be one of magnetic state."]}}, "run_times": ["r²SCAN relaxation of a bulk crystal, in our DFT code, 2 runs (2 to 8 atoms): 6 to 12 s each on 8 vCPUs (AMD EPYC).", "r²SCAN relaxation of the bulk crystals on their common plane lattice, in our DFT code (8 atoms): 113 s on 16 vCPUs (AMD EPYC).", "search for the stack's forms with the learned potentials PET-MAD-XS and PET-MAD, 2 runs (284 atoms): 1,828 to 4,378 s each on 16 vCPUs (AMD EPYC, Intel Xeon).", "r²SCAN relaxation of the stack, in our DFT code, 6 runs (282 to 284 atoms): 82 to 259 s each on one H200.", "r²SCAN single point of a strained bulk crystal, in our DFT code (8 atoms): 127 s on 16 vCPUs (AMD EPYC).", "r²SCAN single point, in our DFT code, 8 runs (100 to 284 atoms): 257 to 2,267 s each on one H200.", "r²SCAN relaxation of one of the parted halves, in our DFT code, 2 runs (100 to 184 atoms): 327 to 547 s each on 32 vCPUs (AMD EPYC).", "r²SCAN relaxation of one of the parted halves, in our DFT code (100 atoms): 131 s on 16 vCPUs (AMD EPYC).", "r²SCAN single point, in our DFT code, in which at least one calculation stopped for want of memory: 1,012 s on 16 vCPUs (AMD EPYC).", "r²SCAN single point, in our DFT code, 2 runs (100 atoms): 4,910 to 5,223 s each on 32 vCPUs (AMD EPYC, Intel Xeon).", "PBEsol relaxation of a bulk crystal, in our DFT code (8 atoms): 13 s on 16 vCPUs (AMD EPYC).", "PBEsol single point, in our DFT code, 3 runs (100 to 284 atoms): 53 to 164 s each on one H100.", "RPBE relaxation of a bulk crystal, in our DFT code (8 atoms): 17 s on 16 vCPUs (AMD EPYC).", "RPBE single point, in our DFT code, 3 runs (100 to 284 atoms): 45 to 143 s each on one H100.", "r²SCAN single point, in our DFT code, in which at least one calculation stopped for want of memory: 1,223 s on 32 vCPUs (AMD EPYC).", "r²SCAN single point, in our DFT code, in which at least one calculation stopped for want of memory: 4,443 s on 60 vCPUs (AMD EPYC).", "r²SCAN single point, in our DFT code, 4 runs (184 to 284 atoms): 1,259 to 2,369 s each on one H100.", "r²SCAN relaxation of one of the parted halves, in our DFT code (184 atoms): 87 s on one H100.", "PBEsol single point, in our DFT code, 3 runs (100 to 284 atoms): 41 to 170 s each on one H200.", "RPBE single point, in our DFT code, 3 runs (100 to 284 atoms): 40 to 142 s each on one H200.", "r²SCAN relaxation of one of the parted halves, in our DFT code, 4 runs (100 to 184 atoms): 12 to 73 s each on one H200.", "transmission in our DFT code, with no result as it ran out of memory, 4 runs: 279 to 960 s each on one H100.", "r²SCAN transmission in our DFT code, in which at least one calculation stopped for want of memory, 3 runs: 3 to 6 s each on 32 vCPUs (AMD EPYC).", "r²SCAN transmission in our DFT code, 3 runs (504 atoms): 1,636 to 5,675 s each on one H100.", "PBEsol transmission in our DFT code, in which at least one calculation stopped for want of memory: 6 s on 32 vCPUs (Intel Xeon).", "PBEsol transmission in our DFT code, 2 runs (504 atoms): 2,155 to 6,442 s each on one H100.", "LDA transmission in our DFT code, in which at least one calculation stopped for want of memory, 2 runs: 3 to 8 s each on 32 vCPUs (AMD EPYC, Intel Xeon).", "LDA transmission in our DFT code (504 atoms): 3,575 s on one H100.", "transmission in our DFT code, with no result as it passed its time limit, 2 runs: 7,204 s each on one H100.", "search for forms with N moved into an interface with the learned potentials PET-MAD-XS and PET-MAD (284 atoms): 1,347 s on 16 vCPUs (Intel Xeon).", "r²SCAN relaxation of the stack, in our DFT code, 4 runs (284 atoms): 84 to 279 s each on one H100."]}